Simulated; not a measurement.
{"formula": "Sr2CeMnO6", "space_group": "P2_1/c", "property": "orbital make-up of the electronic states", "method": {"name": "r²SCAN+U (U = 1 eV on Ce and 1.7 eV on Mn), with Löwdin's projections of the states", "program": "dft", "known_error": "We haven't tested it with a U on an f shell, and without a U another choice of orbitals often changes a share by 10 to 60% of itself, and typically moves a centre by 0.1 eV, or by 0.3 for an early metal's d and 0.7 for a metal's p."}, "notes": ["The DFT code projects the states on free atoms' orbitals, made orthogonal by Löwdin's method, and our own script averages over energy, so counts and shares are approximate.", "A shell's centre is the mean energy of the middle 80% of its filled states, over all its element's atoms, and its marks are the means around their 10% and 90% points. Its count includes its share of the bonds, so a formally empty shell has one too.", "What a shell has below the lowest energy that is counted, as in the 2s bands of N, O and F, is left out, so its count can be short.", "Energies are from the valence-band top, and states are counted down to −12 eV. A shell may have gaps between its marks, so its centre is a mean and needn't be a level. Weight in a distant band can pull a mark far out, and the centre too.", "The U lowers the filled states of the shell that it acts on and raises the empty ones, so these figures depend on its size.", "The shares of the highest filled and the lowest empty state are means over any states that are degenerate with them. Those within 0.3 eV can differ, since a flatter band nearby can outweigh that state.", "The rest of the states lies in shells that aren't named, such as most elements' outer s, or in no orbital, as between the atoms. Most metals' empty p shells aren't projected on, so their neighbours' counts and shares take in part of that weight.", "The empty d shell of Sr is projected on for the shares, and not for the counts.", "The d shells of Sr and Ce are wide enough to take in part of the neighbours' states, so their weight in the filled states can be too high.", "These states are calculated without spin–orbit coupling, which would split Ce 4f.", "The remaining notes are on the crystal's structure and ground state.", "In our tests on oxides, the gap in r²SCAN with a U missed measured ones by 0.5 eV on average, and was about as often too wide as too narrow.", "r²SCAN+U can choose the wrong magnetic order, or give one to a crystal that really has none."], "values": {"filled_shells": {"Ce 5d": {"electrons_per_atom": 1.6, "centre_eV": -2.5, "lower_mark_eV": -4.1, "upper_mark_eV": -1.1}, "Ce 4f": {"electrons_per_atom": 0.9, "centre_eV": -1.16, "lower_mark_eV": -2.7, "upper_mark_eV": -0.4}, "Mn 3d": {"electrons_per_atom": 4.7, "centre_eV": -3.35, "lower_mark_eV": -4.5, "upper_mark_eV": -0.7}, "O 2p": {"electrons_per_atom": 5.0, "centre_eV": -1.67, "lower_mark_eV": -3.7, "upper_mark_eV": -0.3}}, "shares_within_0.3_eV_of_the_valence_band_top_percent": {"O 2p": 91, "Sr 4d": 2, "Ce 4f": 2, "Mn 3d": 2, "the rest": 3}, "shares_within_0.3_eV_of_the_conduction_band_bottom_percent": {"Ce 4f": 75, "Mn 3d": 14, "O 2p": 7, "Ce 5d": 1, "the rest": 2}, "shares_of_the_highest_filled_state_percent": {"O 2p": 96, "Sr 4d": 2, "the rest": 2}, "shares_of_the_lowest_empty_state_percent": {"Ce 4f": 68, "Mn 3d": 19, "O 2p": 9, "the rest": 3}}, "structure": {"cell": {"a": 5.761, "b": 5.744, "c": 9.921, "beta": 125.07}, "sites": [["Sr", "4e", 0.258, 0.0241, 0.7519], ["Ce", "2a", 0, 0, 0], ["Mn", "2d", 0.5, 0, 0.5], ["O", "4e", 0.2046, 0.0108, 0.2687], ["O", "4e", 0.2766, 0.7059, 0.0341], ["O", "4e", 0.3311, 0.2393, 0.034]], "relaxed_in": "r²SCAN+U (U = 1 eV on Ce and 1.7 eV on Mn)", "starting_structure": "a calculated one from the Alexandria database"}, "ground_state": {"method": "r²SCAN+U", "program": "dft", "energy_above_hull_meV_per_atom": 47, "magnetic_order": "antiferromagnetic"}, "run_times": {"this_property": ["r²SCAN+U single point with density of states, 2 runs (20 atoms, 75 k-points, 700-point k-mesh for the density of states, spin-polarised): 1.8 to 3.1 min each on 16 vCPUs (AMD EPYC).", "Of these, the runs added for the analysis of the shells (methods run: r²SCAN+U) used 29 vCPU-minutes.", "Of these, the runs added for the analysis of the band edges (methods run: r²SCAN+U) used 50 vCPU-minutes.", "A calculation may also rest on runs that weren't added for it."]}}